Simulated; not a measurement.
{"formula": "Ac(OH)S", "space_group": "P3m1", "property": "relaxed structure and formation energy", "method": {"name": "r²SCAN", "program": "dft", "known_error": "On compounds other than oxides and halides in our tests, it missed measured formation enthalpies by 0.06 eV per atom and volumes by 1.6% on average."}, "notes": ["A learned potential took the relaxation's first steps, and DFT finished it. No distortion of lower symmetry was looked for, except any that an order of spins or orbitals brings, so the crystal may be unstable against one.", "The values with spin–orbit coupling rest on a further run, with no atom moved. All the others leave it out.", "The hull is built from a list of measured and predicted phases of these elements, in the same method. Most of those were relaxed by a learned potential and then loosely by DFT, which in a few left the potential's cell as it was.", "The formation energy leaves out zero-point energy, which matters with so much hydrogen.", "Our list of phases has no other structure of this formula, so none was compared.", "Actinium has no stable isotope, so this crystal is radioactive.", "The gap in r²SCAN is typically 20 to 30% too narrow, by our tests."], "values": {"formation_energy_eV_per_atom": -2.285, "energy_above_hull_meV_per_atom": 0, "cohesive_energy_eV_per_atom": 5.2, "band_gap_eV": 2.5, "gap_is_direct": true, "least_direct_gap_eV": 2.5, "density_g_per_cm3": 6.52, "volume_Å3_per_atom": 17.57, "magnetic_order": "none", "formation_energy_with_spin_orbit_eV_per_atom": -2.281, "band_gap_with_spin_orbit_eV": 2.4, "least_direct_gap_with_spin_orbit_eV": 2.4, "dimensions_of_bonding": 3, "is_polar": true, "nearest_neighbours_Å": {"O–H": 0.97, "Ac–O": 2.52, "H–S": 2.71}, "neighbours": {"Ac": "3 O at 2.52 Å and 6 S (3 at 3.19 and 3 at 3.43 Å)", "O": "1 H at 0.97 Å and 3 Ac at 2.52 Å", "H": "1 O at 0.97 Å, facing 3 S at 2.71 Å (O–H···S 113°)", "S": "3 H at 2.71 Å (bonded to other atoms) and 6 Ac (3 at 3.19 and 3 at 3.43 Å)"}, "lowest_mixture_of_other_formulas": [{"formula": "Ac(OH)3", "space_group": "P6_3/m", "share_of_atoms": 0.583, "formation_energy_eV_per_atom": -2.093, "structure_is_by_analogy": true}, {"formula": "Ac2S3", "space_group": "Pnma", "share_of_atoms": 0.417, "formation_energy_eV_per_atom": -2.536, "structure_is_by_analogy": true}], "energy_above_that_mixture_meV_per_atom": -7}, "structure": {"cell": {"a": 4.331, "c": 4.327}, "sites": [["Ac", "1a", 0, 0, 0], ["O", "1b", "1/3", "2/3", 0.0776], ["H", "1b", "1/3", "2/3", 0.3026], ["S", "1c", "2/3", "1/3", 0.5424]], "relaxed_in": "r²SCAN", "before_relaxation": {"source": "a calculated one from the Alexandria database", "space_group": "P3m1", "cell": {"a": 4.335, "c": 4.344}, "sites": [["Ac", "1a", 0, 0, 0], ["O", "1b", "1/3", "2/3", 0.0826], ["H", "1b", "1/3", "2/3", 0.3097], ["S", "1c", "2/3", "1/3", 0.5475]]}}, "notes_on_the_results": {"notes": ["Through its 3 O and 6 S, Ac shares faces with 8 Ac, and corners with 12 Ac.", "The formation energy is relative to fcc Ac, O₂ molecules, H₂ molecules and orthorhombic S₈.", "No moments survive from a start with parallel spins.", "The band gap is direct, at Γ."]}, "run_times": {"relaxation_and_ground_state": ["The learned potential PET-MAD, first guess at the structure, which DFT may not use (4 atoms): 11 s on 4 vCPUs (Intel Xeon).", "r²SCAN single point, 3 runs (4 atoms): from 5 s (5×5×5 k-mesh) to 16 s (675 k-points) on 4 vCPUs (Intel Xeon), summing to 33 s.", "r²SCAN relaxation (4 atoms, 144 k-points, 7 steps): 38 s on 4 vCPUs (Intel Xeon).", "r²SCAN single point with band energies, 2 runs (4 atoms, 144 k-points): 3 s (bands at 3 k-points) and 10 s (bands at 114 k-points) on 4 vCPUs (Intel Xeon).", "r²SCAN+SOC single point with band energies (4 atoms, 5×5×5 k-mesh, bands at 7 k-points): 21 s on 4 vCPUs (Intel Xeon).", "Together these used 7.7 vCPU-minutes."]}}